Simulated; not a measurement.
{"material": "amorphous Sn₃₈Zn₃₄Ga₂₈ oxide", "family": "amorphous oxide semiconductors", "design": {"base": "Sn", "second": "Ga", "second_percent": 28, "third": "Zn", "third_percent": 34, "fourth": null, "fourth_percent": 0}, "nominal_atomic_percent": {"Ga": 11.11, "O": 60.32, "Sn": 15.08, "Zn": 13.49}, "method": "The learned potential PET-MAD-S 1.6 cooled 6 melts of about 100 atoms (starting temperature 3300 to 3800 K) at 72 to 83 K/ps, with its pressure corrected to DFT's, to 45% of their starting temperature, and then to 300 K in a few ps. r²SCAN+rVV10 then relaxed each glass's atoms and volume at 0 K. Springs kept the hot anions from pairing. So fast a quench leaves more disorder than a real glass has, and the composition may really crystallise or unmix. VASP then calculated the cells in r²SCAN+rVV10 at one k-point, without spin. A cell counts as relaxed if no force is over 0.15 eV/Å. A learned potential proposes how the ions follow a strain or a field, and directions in which it slides are pinned. That can leave one cell's modulus a fifth too high. The moduli are Voigt's averages, an upper bound. Neighbours are counted within 1.32 times the cation's usual distance to its three nearest anions, and their means are over the cations. The mean bond length averages each kind of bond's median. The formation energy is from the elements' crystals and molecules, whose runs had their own cutoff and k-meshes, with no correction. The electrons' responses are plain r²SCAN's. ε∞ is from our DFT code, by perturbation theory on a 3×3×3 mesh, with the cells as VASP had relaxed them. The ions' part of κ is VASP's, with Born charges from a finite field at one k-point. The spectrum is VASP's, of independent electrons on a 3×3×3 mesh, with the empty bands raised by HSE06's shift. Tauc's line is fitted where α is 30,000 to 200,000 per cm, and no gap is given where it ends well below the cells' lowest transitions. The index is at 633 nm, from our DFT code's ε∞, with that spectrum's dispersion.", "check_against_measurements": {"summary": "Against measurements on dense films and bulk glasses of oxides and oxynitrides, this method's mean error, and its root-mean-square error in a change, were: density 1% low and 5% (45 cases); Young's modulus 18% low and 21% (29 cases); index 1% high and 3% (34 cases); dielectric constant κ 3% low and 37% (76 cases); Tauc gap 13% low and 23% (31 cases, and 1 with no value). Over amorphous materials of all sorts, they were 1% high and 2% for 50 bond lengths, and 1% high and 13% for 53 coordination numbers. No formation energy or thermal conductivity was compared. Those cases had ε∞ from VASP's finite field at one k-point, so the index and κ with our DFT code's ε∞ haven't been compared with measurements.", "properties": {"density": {"bar": "met", "least_change_taken_as_resolved": "12%"}, "Young's modulus": {"bar": "missed, with an error in a change of 21% (23% among films), against a bar of 11% and 64% for predicting no change", "least_change_taken_as_resolved": "26%"}, "refractive index": {"bar": "missed, with an error in a change of 4.1% among films, against a bar of 3.5% and 19% for predicting no change", "least_change_taken_as_resolved": "7%"}, "dielectric constant κ": {"bar": "missed, with an error in a change of 37% (45% among films), against a bar of 15% and 90% for predicting no change", "least_change_taken_as_resolved": "57%"}, "mean bond length": {"bar": "missed, with an error in a change of 2.7% among films, against a bar of 2% and 22% for predicting no change", "least_change_taken_as_resolved": "4%"}, "mean coordination number": {"bar": "missed, with an error in a change of 13% (15% among films), against a bar of 10% and 69% for predicting no change", "least_change_taken_as_resolved": "17%"}}}, "density_g_per_cm3": {"mean": 6.048, "standard_error": 0.028, "cells": 6}, "youngs_modulus_gpa": {"mean": 114.846, "standard_error": 3.744, "cells": 6}, "refractive_index": {"mean": 2.079, "standard_error": 0.007, "cells": 4}, "static_dielectric_constant": {"mean": 14.014, "standard_error": 0.545, "cells": 4}, "mean_coordination": {"mean": 5.089, "standard_error": 0.031, "cells": 6}, "mean_bond_length_angstrom": {"mean": 2.006, "standard_error": 0.002, "cells": 6}, "formation_energy_ev_per_atom": {"mean": -1.775, "standard_error": 0.003, "cells": 6}, "reuss_lower_bound_on_youngs_modulus_gpa": 105.123, "neighbours": {"Ga": {"O": {"number": 4.621, "median_distance_angstrom": 1.898}}, "O": {"Ga": {"number": 0.847, "median_distance_angstrom": 1.898}, "Sn": {"number": 1.464, "median_distance_angstrom": 2.063}, "Zn": {"number": 1.039, "median_distance_angstrom": 2.013}}, "Sn": {"O": {"number": 5.856, "median_distance_angstrom": 2.063}}, "Zn": {"O": {"number": 4.617, "median_distance_angstrom": 2.013}}}, "notes_on_the_results": {"remarks": ["HSE06's highest filled and lowest empty levels at Γ, which may be a defect's, lie 2.59, 2.45, 2.27, 2.47 eV apart in the cells. It puts the six levels on each side of the gap 1.20 eV further apart, on average, than r²SCAN does.", "No Tauc gap is given, since the fitted line ends below the cells' lowest transitions.", "The cells' own indices are 2.070, 2.091, 2.064, 2.092, and those cells' mean density is 6.061 g/cm³."]}, "run_times": ["r²SCAN response to a field in our DFT code, 4 runs (96 to 103 atoms): 25 to 30 s each on one H100."]}